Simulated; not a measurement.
{"formula": "BeSe", "space_group": "P6_3mc", "property": "point defect", "of": {"defect": "Ga on Be's site"}, "method": {"name": "DD-RSH-CAM supercell at one k-point, with the atoms held where r²SCAN left them after a search in PBEsol, and corrected for its size", "program": "VASP 6.6.1, with our DFT code for the band gap and the permittivities, and pydefect 0.10.1 for the correction", "known_error": "Seventeen donors' levels were 0.19 eV from measured ones on average, but the six deeper than 0.1 eV were 0.4 off and the worst 1.7."}, "notes": ["Charges from +1 to −1 were calculated, in a supercell of 56 atoms whose images lie 9.6 Å apart. There, at one mean-value k-point, away from Γ, VASP relaxed twelve defect structures with PBEsol, and then, with r²SCAN, the best at each charge that the defect held. A relaxation stops, often at its first step in the second functional, once it is predicted to gain under 4 meV more in the first or 8 meV in the second, and that gain is counted. One that runs out of steps may have up to 50 meV left. The size correction (after Kumagai and Oba) uses a static permittivity of 7.3 to 7.7 by axis.", "Only the nearest neighbours are listed, so longer bonds may be left out.", "The remaining notes are on the crystal's structure and ground state.", "The gap in r²SCAN is typically 20 to 30% too narrow, by our tests."], "caution": "Some of these results are doubtful; see the notes after them.", "values": {"host_band_gap_eV": 4.57, "stable_charges": [1, 0, -1], "transition_levels": [{"charges": "+1/0", "above_valence_band_eV": 3.31, "below_conduction_band_eV": 1.27}, {"charges": "0/-1", "above_valence_band_eV": 3.35, "below_conduction_band_eV": 1.22}]}, "structure": {"cell": {"a": 3.64, "c": 6.004}, "sites": [["Be", "2b", "1/3", "2/3", 0], ["Se", "2b", "1/3", "2/3", 0.3738]], "relaxed_in": "r²SCAN", "starting_structure": "a calculated one from the Alexandria database"}, "ground_state": {"method": "r²SCAN", "program": "our DFT code", "energy_above_hull_meV_per_atom": 7, "magnetic_order": "none"}, "notes_on_the_results": {"notes": ["VASP then ran DD-RSH-CAM on three of the defect's structures and on the perfect cell, with the atoms held. Those are the states that were stable in r²SCAN or might become so, and the hybrid hasn't tested any other charge. The valence-band top is the perfect cell's highest level, moved by r²SCAN's step from its k-point to the true top, and the gap of 4.6 eV is DD-RSH-CAM's by our DFT code. DD-RSH-CAM's share of exact exchange falls from 100% at short range to 18% at long range, which is the inverse of the crystal's electronic permittivity, and is half way between at 0.4 Å.", "As the Fermi level rises through the gap, the defect's charge goes from +1 to 0, then −1. (+1/0) lies 3.31 eV above the valence-band top and 1.27 eV below the conduction-band bottom. (0/−1) lies 3.35 eV above the valence-band top and 1.22 eV below the conduction-band bottom.", "Counting from the valence-band top, the study from r²SCAN's energies, in HSE06's gap of 4.1 eV, has (+1/0) at 2.91 eV; (0/−1) at 2.99 eV. That puts (+1/0) 1.21 eV and (0/−1) 1.13 eV below HSE06's conduction-band bottom.", "At a charge of +1, it has 4 Se at 2.36 Å, where Be had 4 Se at 2.24 Å. At a charge of 0, with one unpaired electron and 43% of the atoms' spin on one Ga, it has 4 Se at 2.52 Å, where Be had 4 Se at 2.24 Å. At a charge of −1, it has 3 Se at 2.48 to 2.54 Å and 2 Be at 2.59 to 2.62 Å, where Be had 4 Se at 2.24 Å (of which 1 Se is now 3.64 Å away), and lies 1.5 Å off the site.", "The charge 0 is stable by only 0.02 eV, which is within this method's error, so it may not be stable at all.", "The remaining notes are on the crystal's structure and ground state.", "The crystal lies 7 meV per atom above another structure of this formula, one from the Materials Project in space group F-43m."]}, "run_times": {"this_property": ["Our DFT code, r²SCAN DFPT permittivity and Born charges with their ground state (4 atoms, 196 k-points, further k-points of its own for the field's response): 13 s on 4 vCPUs (AMD EPYC).", "Our DFT code, RPA@r²SCAN dielectric matrix at one q-point with its ground state (4 atoms, 18 k-points, 618 empty bands, 150 eV screening cutoff): 27 s on 4 vCPUs (Intel Xeon).", "Our DFT code, DD-RSH-CAM single point (4 atoms, 75 k-points): 11 s on 16 vCPUs (Intel Xeon).", "Our DFT code, DD-RSH-CAM's screened stand-in single point with band energies (4 atoms, 75 k-points, bands at 4 k-points): 17 s on 16 vCPUs (Intel Xeon).", "Our DFT code, r²SCAN single point (4 atoms, 196 k-points): 4 s on 4 vCPUs (Intel Xeon).", "Our DFT code, HSE06 single point with band energies (4 atoms, 75 k-points, bands at 4 k-points): 7 s on 16 vCPUs (AMD EPYC).", "Our DFT code, r²SCAN single point with band energies (4 atoms, 320 k-points, bands at 4 k-points): 4 s on 4 vCPUs (Intel Xeon).", "Our DFT code, r²SCAN DFPT Γ-point phonons, permittivity and Born charges with their ground state (4 atoms, 196 k-points, further k-points of its own for the field's response): 19 s on 4 vCPUs (AMD EPYC).", "pydefect, finite-size charge corrections, 13 runs: 1 to 2 s each on 4 vCPUs, summing to 25 s.", "Its runs, timed or not, include those on the perfect crystal, and the semilocal search for the defect's structures."]}}